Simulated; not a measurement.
{"formula": "C9H8F7NSi", "space_group": "P-1", "property": "spin–orbit splittings at the band edges", "method": {"name": "r²SCAN with spin–orbit coupling", "program": "dft", "known_error": "In our tests on 11 semiconductors with no atom heavier than tellurium, r²SCAN's split-off energies were typically 5% under the measured ones (in Carrier and Wei, arXiv:cond-mat/0403409), while its gaps are usually too narrow, and its spin splittings have had only one test against measurement (Sakano et al., arXiv:1205.3005)."}, "notes": ["The bands, and so the gap, were made self-consistent with spin–orbit coupling, with no atom moved.", "The crystal has an inversion, which with time reversal keeps every level twofold, so no band's spins are split.", "Coordinates of k are in the reciprocal axes of the conventional cell.", "The remaining notes are on the crystal's structure and ground state.", "In a crystal of molecules, the gap in r²SCAN+rVV10 was typically 35 to 45% narrower than by G₀W₀ in our tests."], "caution": "The crystal's structure or ground state is in some doubt; see the notes after the results.", "values": {"r²SCAN_gap_without_the_coupling_eV": 2.92, "r²SCAN_gap_with_the_coupling_eV": 2.92, "valence_top_at": "zone-boundary point k = (0, 0.5, 0.5)", "conduction_bottom_at": "zone-boundary point k = (0.5, 0.5, 0.5)", "valence_spin_splitting_meV": 0, "valence_spin_splitting_coefficient_α_eV_Å": 0, "conduction_spin_splitting_meV": 0, "conduction_spin_splitting_coefficient_α_eV_Å": 0}, "structure": {"cell": {"a": 5.382, "b": 10.88, "c": 9.993, "alpha": 69.49, "beta": 81.95, "gamma": 74.74}, "sites": [["N", "2i", 0.215, 0.4449, 0.3305], ["H", "2i", -0.1553, 0.6742, 0.4579], ["H", "2i", 0.119, 0.4544, 0.7835], ["H", "2i", -0.022, 0.7156, 0.5852], ["H", "2i", 0.0961, 0.4333, 0.1392], ["H", "2i", 0.1282, 0.5665, 0.5409], ["H", "2i", 0.4441, 0.2708, 0.2851], ["H", "2i", 0.5598, 0.3171, 0.4144], ["H", "2i", 0.587, 0.4115, 0.2312], ["Si", "2i", 0.2057, 0.6561, 0.0822], ["C", "2i", -0.0567, 0.6319, 0.558], ["C", "2i", -0.0009, 0.0014, 0.7115], ["C", "2i", 0.0864, 0.5061, 0.1949], ["C", "2i", 0.1015, 0.1082, 0.8624], ["C", "2i", 0.1271, 0.7929, 0.1636], ["C", "2i", 0.2312, 0.9018, 0.3172], ["C", "2i", 0.1671, 0.0063, 0.802], ["C", "2i", 0.2885, 0.8008, 0.256], ["C", "2i", 0.4641, 0.3566, 0.314], ["F", "2i", 0.0787, 0.7167, 0.9315], ["F", "2i", 0.0569, 0.9053, 0.6523], ["F", "2i", 0.2695, 0.1083, 0.9493], ["F", "2i", 0.3938, 0.9078, 0.4026], ["F", "2i", 0.3873, 0.9132, 0.8318], ["F", "2i", 0.5105, 0.7079, 0.2892], ["F", "2i", 0.4907, 0.3759, 0.9518]], "relaxed_in": "r²SCAN+rVV10", "starting_structure": "a measured one from the Crystallography Open Database"}, "ground_state": {"method": "r²SCAN+rVV10", "program": "dft", "energy_above_hull_meV_per_atom": 443, "magnetic_order": "none"}, "notes_on_the_results": {"notes": ["Without the coupling, neither edge is a threefold level that lies clear of the other bands, so no split-off energy is given.", "The remaining notes are on the crystal's structure and ground state.", "The crystal's relaxation moved far from the starting structure.", "Its volume ends 11% smaller and its cell's a ends 9% shorter than in the measured structure from which it began. The calculation leaves out thermal and zero-point expansion."]}, "run_times": {"this_property": ["r²SCAN single point, 2 runs (52 atoms): 23 s (84 k-points) and 26 s (24 k-points) on 16 vCPUs (Intel Xeon).", "r²SCAN single point with band energies, 3 runs (52 atoms, 24 k-points): from 26 s (bands at 30 k-points) to 42 s (bands at 81 k-points) on 16 vCPUs (Intel Xeon), summing to 95 s.", "r²SCAN+SOC single point with band energies (52 atoms, 24 k-points, with a search for the band edges over many further k-points): 39 s on 16 vCPUs (Intel Xeon).", "Together these used 49 vCPU-minutes."]}}